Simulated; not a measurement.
{"title": "The resistivity that Al3Ni's own point defects add", "method": "Plane-wave PAW DFT, at 570 eV with a Fermi–Dirac smearing of 0.1 eV. In a small cell of 64 sites, r²SCAN relaxed each defect from one or more shaken starts with no symmetry, and the lowest end was searched for lower electronic and magnetic states in each functional but LAK, which is run without spin, and only where r²SCAN finds no moment. A moment that gains under 0.01 eV is dropped. That form, and up to two within 0.2 eV of it, were then relaxed with their symmetry held in a large cell of 192 sites at the crystal's own lattice, which chose between them. The resistivity is that of a lone defect in the infinite metal, to all orders in the large cell's self-consistent potential (on 3×3×3 k-points), and is averaged over its equivalent sites and orientations. One at.% is one defect for each 100 of the crystal's atoms. For each self-interstitial (Al and Ni), one further start was the lowest form of our separate search, in which a learned potential proposed forms and DFT relaxed them. Its end was ranked in the large cell too, and is taken if it's lower by about 0.02 eV or more. PBEsol, RPBE and LAK take the same structure, scaled to their own volume of the crystal. It's the cold, dilute limit, with no phonons, clusters or Kondo effect, and with no spin–orbit coupling unless that is named.", "our tests": "In our r²SCAN tests on about ten symmetric defects in six good metals, a denser mesh or a smearing of 0.04 eV changed the resistivity by at most 2%, and a cell of half the size by at most 4% (or 5% for one very weak scatterer). On 28 impurities' places, about twice as many fresh starts of the same kinds found nothing lower by more than about 0.01 eV, but other kinds of start often did. The functionals' spread is no bound on the error.", "lab check": "This method passed its lab check on elemental metals. The main method differed from the measured residual resistivities of 67 solutes and vacancies, in 12 elemental metals, by 30% on average, where our limit for passing is 35%. The 6 vacancies were off by a factor of 1.6 on average (5 too high), and the 12 solutes in cobalt by a factor of 1.6 on average (11 too low). The worst was a magnetic solute, too low by a factor of 4.9 in r²SCAN, but within a quarter in three other functionals. The main method differed from 6 less certain values, among them Ru's only two, by a factor of 2.3 on average. We found no measurement for Rh, Ir or a compound.", "host": {"formula": "Al3Ni", "structure": "space group Pnma", "space group": "Pnma (62)", "a, b and c in r²SCAN, Å": [6.581, 7.308, 4.77]}, "defects": [{"defect": "Al as an extra atom that has pushed Ni off its site", "the added resistivity in the dilute limit, in µΩ·cm per at.%, as a mean over directions": {"r²SCAN": 19.9, "PBEsol": 18.5, "RPBE": 18.4, "LAK": 21.0}, "the methods' range, as % of their mean": 13, "that resistivity along each axis, in r²SCAN": {"a": 22.8, "b": 17.4, "c": 19.4}, "that resistivity from the small cell, in r²SCAN": {"relaxed": 19.6}, "the relaxed defect, in r²SCAN": {"nearest atoms' distances from it, Å (and those of their sites in the perfect crystal)": ["1 Ni at 2.42 (0.27)", "1 Al at 2.58 (2.26)", "1 Al at 2.59 (2.19)", "1 Al at 2.59 (2.45)", "1 Al at 2.64 (2.55)", "1 Al at 2.65 (2.45)", "1 Al at 2.67 (2.42)", "1 Al at 2.69 (2.66)", "1 Al at 2.70 (2.54)", "1 Al at 2.91 (2.90)"], "largest move of a host atom, Å": 2.66, "swelling of the crystal at a fixed number of sites, Å³, from the stress": 20.2}, "search": {"starts": 5, "of which ended in this form": 1, "next lowest ends, in r²SCAN": [{"eV higher, in the large cell": 0.35, "nearest atoms": {"Al": 7, "Ni": 3}, "shortest distance, Å": 2.39}, {"eV higher, in the large cell": 0.43, "nearest atoms": {"Ni": 3, "Al": 6}, "shortest distance, Å": 2.37}]}, "doubts": ["Some of these results are doubtful; see the notes after them."], "notes_on_the_results": {"doubts": ["A host atom has moved 2.66 Å from its site, so the method is less reliable for it."]}}, {"defect": "Ni between the sites", "the added resistivity in the dilute limit, in µΩ·cm per at.%, as a mean over directions": {"r²SCAN": 11.0, "PBEsol": 9.92, "RPBE": 9.89, "LAK": 11.8}, "the methods' range, as % of their mean": 18, "that resistivity along each axis, in r²SCAN": {"a": 12.2, "b": 9.63, "c": 11.0}, "that resistivity from the small cell, in r²SCAN": {"relaxed": 9.85}, "the relaxed defect, in r²SCAN": {"nearest atoms' distances from it, Å (and those of their sites in the perfect crystal)": ["1 Al at 2.22 (1.61)", "1 Al at 2.25 (1.98)", "1 Al at 2.26 (1.90)", "1 Al at 2.40 (2.38)", "1 Al at 2.44 (2.57)", "1 Al at 2.45 (2.49)", "1 Al at 2.58 (2.81)", "1 Ni at 2.62 (2.59)", "1 Ni at 2.71 (2.77)"], "largest move of a host atom, Å": 0.61, "swelling of the crystal at a fixed number of sites, Å³, from the stress": 9.2}, "search": {"starts": 5, "of which ended in this form": 3, "next lowest ends, in r²SCAN": [{"eV higher, in the small cell": 0.3, "nearest atoms": {"Al": 6, "Ni": 2}, "shortest distance, Å": 2.2}]}}, {"defect": "a vacancy on the Al site 4c", "the added resistivity in the dilute limit, in µΩ·cm per at.%, as a mean over directions": {"r²SCAN": 26.9, "PBEsol": 24.6, "RPBE": 24.8, "LAK": 28.3}, "the methods' range, as % of their mean": 14, "that resistivity along each axis, in r²SCAN": {"a": 28.1, "b": 22.8, "c": 29.7}, "that resistivity from the small cell, in r²SCAN": {"relaxed": 27.4, "with the host's atoms left on their sites": 32.0}, "the relaxed defect, in r²SCAN": {"nearest atoms' distances from the empty site, Å (and those of their sites in the perfect crystal)": ["1 Ni at 2.55 (2.43)", "1 Ni at 2.57 (2.47)", "2 Al at 2.63 (2.78)", "2 Al at 2.76 (2.84)", "1 Ni at 2.82 (2.68)", "2 Al at 2.84 (2.87)", "2 Al at 3.08 (3.08)", "2 Al at 3.13 (3.17)"], "largest move of a host atom, Å": 0.16, "swelling of the crystal at a fixed number of sites, Å³, from the stress": -1.6}, "search": {"starts": 1}}, {"defect": "a vacancy on the Al site 8d", "the added resistivity in the dilute limit, in µΩ·cm per at.%, as a mean over directions": {"r²SCAN": 20.3, "PBEsol": 18.4, "RPBE": 18.3, "LAK": 21.3}, "the methods' range, as % of their mean": 15, "that resistivity along each axis, in r²SCAN": {"a": 20.4, "b": 16.6, "c": 23.9}, "that resistivity from the small cell, in r²SCAN": {"relaxed": 21.0, "with the host's atoms left on their sites": 28.3}, "the relaxed defect, in r²SCAN": {"nearest atoms' distances from the empty site, Å (and those of their sites in the perfect crystal)": ["1 Ni at 2.48 (2.43)", "1 Ni at 2.53 (2.43)", "1 Ni at 2.53 (2.46)", "1 Al at 2.54 (2.72)", "1 Al at 2.56 (2.73)", "1 Al at 2.59 (2.73)", "1 Al at 2.62 (2.78)", "1 Al at 2.77 (2.83)", "1 Al at 2.77 (2.84)", "1 Al at 2.82 (2.87)", "1 Al at 3.03 (3.08)"], "largest move of a host atom, Å": 0.19, "swelling of the crystal at a fixed number of sites, Å³, from the stress": -4.3}, "search": {"starts": 1}}, {"defect": "a vacancy on the Ni site", "the added resistivity in the dilute limit, in µΩ·cm per at.%, as a mean over directions": {"r²SCAN": 13.6, "PBEsol": 12.5, "RPBE": 12.5, "LAK": 14.8}, "the methods' range, as % of their mean": 17, "that resistivity along each axis, in r²SCAN": {"a": 15.6, "b": 10.4, "c": 14.8}, "that resistivity from the small cell, in r²SCAN": {"relaxed": 13.2, "with the host's atoms left on their sites": 11.4}, "the relaxed defect, in r²SCAN": {"nearest atoms' distances from the empty site, Å (and those of their sites in the perfect crystal)": ["1 Al at 2.33 (2.43)", "2 Al at 2.36 (2.43)", "1 Al at 2.40 (2.47)", "2 Al at 2.41 (2.43)", "2 Al at 2.41 (2.46)", "1 Al at 2.79 (2.68)"], "largest move of a host atom, Å": 0.12, "swelling of the crystal at a fixed number of sites, Å³, from the stress": -4.0}, "search": {"starts": 1}}, {"defect": "Al on the Ni site", "the added resistivity in the dilute limit, in µΩ·cm per at.%, as a mean over directions": {"r²SCAN": 12.3, "PBEsol": 11.4, "RPBE": 11.4, "LAK": 13.0}, "the methods' range, as % of their mean": 13, "that resistivity along each axis, in r²SCAN": {"a": 13.2, "b": 11.0, "c": 12.8}, "that resistivity from the small cell, in r²SCAN": {"relaxed": 13.0, "with the host's atoms left on their sites": 19.0}, "the relaxed defect, in r²SCAN": {"nearest atoms' distances from it, Å (and those of their sites in the perfect crystal)": ["2 Al at 2.53 (2.42)", "1 Al at 2.55 (2.36)", "2 Al at 2.58 (2.49)", "2 Al at 2.64 (2.42)", "1 Al at 2.67 (2.51)", "1 Al at 2.78 (2.71)"], "largest move of a host atom, Å": 0.22, "distance from the site's middle, Å": 0.08, "swelling of the crystal at a fixed number of sites, Å³, from the stress": 12.4}, "search": {"starts": 1}}, {"defect": "Ni on the Al site 4c", "the added resistivity in the dilute limit, in µΩ·cm per at.%, as a mean over directions": {"r²SCAN": 21.8, "PBEsol": 19.7, "RPBE": 19.6, "LAK": 23.1}, "the methods' range, as % of their mean": 17, "that resistivity along each axis, in r²SCAN": {"a": 23.1, "b": 17.5, "c": 24.7}, "that resistivity from the small cell, in r²SCAN": {"relaxed": 22.1, "with the host's atoms left on their sites": 29.9}, "the relaxed defect, in r²SCAN": {"nearest atoms' distances from it, Å (and those of their sites in the perfect crystal)": ["2 Al at 2.52 (2.62)", "1 Ni at 2.54 (2.45)", "2 Al at 2.63 (2.80)", "1 Ni at 2.64 (2.51)", "2 Al at 2.70 (2.83)", "1 Ni at 2.70 (2.67)"], "largest move of a host atom, Å": 0.18, "distance from the site's middle, Å": 0.26, "swelling of the crystal at a fixed number of sites, Å³, from the stress": -3.7, "Bader charge, e": -0.89, "host atoms' median Bader charges, e": {"Ni": -4.41}}, "search": {"starts": 1}}, {"defect": "Ni on the Al site 8d", "the added resistivity in the dilute limit, in µΩ·cm per at.%, as a mean over directions": {"r²SCAN": 23.1, "PBEsol": 20.8, "RPBE": 20.5, "LAK": 24.4}, "the methods' range, as % of their mean": 18, "that resistivity along each axis, in r²SCAN": {"a": 23.6, "b": 21.8, "c": 23.9}, "that resistivity from the small cell, in r²SCAN": {"relaxed": 22.0, "with the host's atoms left on their sites": 32.0}, "the relaxed defect, in r²SCAN": {"nearest atoms' distances from it, Å (and those of their sites in the perfect crystal)": ["1 Ni at 2.50 (2.42)", "1 Ni at 2.51 (2.38)", "1 Al at 2.52 (2.65)", "1 Al at 2.57 (2.69)", "1 Al at 2.63 (2.78)", "1 Ni at 2.63 (2.59)", "1 Al at 2.65 (2.81)", "1 Al at 2.66 (2.83)", "1 Al at 2.66 (2.84)", "1 Al at 2.74 (2.96)", "1 Al at 2.82 (2.91)"], "largest move of a host atom, Å": 0.23, "distance from the site's middle, Å": 0.13, "swelling of the crystal at a fixed number of sites, Å³, from the stress": -5.2, "Bader charge, e": -1.07, "host atoms' median Bader charges, e": {"Ni": -4.41}}, "search": {"starts": 1}}], "off its composition": {"about": "The host's chemical potentials are those of dilute vacancies and antisites (and of any self-interstitials that were calculated) at a low temperature. An excess is held by the commonest of them, as long as that has under 2% of its sites at 400 °C. Near that limit, or near a switch, several defects share it. In our tests the given value was then up to 45% off at that limit, and up to severalfold or more at a switch. No second phase is allowed for, so a real compound may not get that far off its composition.", "energies of formation at the exact composition, eV": {"Al as an extra atom that has pushed Ni off its site": {"r²SCAN": 2.1, "PBEsol": 2.07, "RPBE": 1.9}, "Ni between the sites": {"r²SCAN": 1.2, "PBEsol": 1.18, "RPBE": 1.11}, "a vacancy on the Al site 4c": {"r²SCAN": 1.5, "PBEsol": 1.59, "RPBE": 1.35}, "a vacancy on the Al site 8d": {"r²SCAN": 1.62, "PBEsol": 1.61, "RPBE": 1.42}, "a vacancy on the Ni site": {"r²SCAN": 1.12, "PBEsol": 1.05, "RPBE": 0.97}, "Al on the Ni site": {"r²SCAN": 1.68, "PBEsol": 1.62, "RPBE": 1.48}, "Ni on the Al site 4c": {"r²SCAN": 1.51, "PBEsol": 1.45, "RPBE": 1.29}, "Ni on the Al site 8d": {"r²SCAN": 1.12, "PBEsol": 1.05, "RPBE": 0.97}}, "an excess of Al": {"is held by": {"r²SCAN": "a vacancy on the Ni site", "PBEsol": "a vacancy on the Ni site", "RPBE": "a vacancy on the Ni site"}, "added resistivity in the dilute limit, µΩ·cm for each at.% more Al": {"r²SCAN": 18.1, "PBEsol": 16.7, "RPBE": 16.7}}, "an excess of Ni": {"is held by": {"r²SCAN": "Ni on the Al site 8d", "PBEsol": "Ni on the Al site 8d", "RPBE": "Ni on the Al site 8d"}, "added resistivity in the dilute limit, µΩ·cm for each at.% more Ni": {"r²SCAN": 23.1, "PBEsol": 20.8, "RPBE": 20.5}}}, "series": ["The resistivity of compounds for wiring that are off their composition", "The resistivity of self-interstitials in conductors for wiring", "The resistivity of vacancies in conductors for wiring", "The resistivity of antisites in conductors for wiring"], "structures, in r²SCAN": {"crystal": {"primitive vectors, Å": [[0.0, 0.0, 4.7698], [6.5805, 0.0, 0.0], [0.0, 7.3082, 0.0]], "atoms, Å": ["Al 0.0608 1.8271 4.3688", "Al 1.1233 3.2417 1.7423", "Al 1.1233 0.4124 1.7423", "Al 2.1669 4.0666 4.1272", "Al 4.4136 3.2417 0.6427", "Al 5.4572 6.8958 3.0276", "Al 4.4136 0.4124 0.6427", "Al 5.4572 4.0666 3.0276", "Al 2.1669 6.8958 4.1272", "Al 3.3511 1.8271 2.786", "Al 6.5197 5.4812 0.4011", "Al 3.2294 5.4812 1.9838", "Ni 5.7259 1.8271 2.1173", "Ni 2.4356 1.8271 0.2676", "Ni 0.8546 5.4812 2.6526", "Ni 4.1449 5.4812 4.5022"], "supercell, in primitive vectors": [[0, 0, -2], [0, -2, -1], [-3, 0, -1]]}, "Al as an extra atom that has pushed Ni off its site": {"place in the crystal, Å": [-4.106, -5.38, 9.564], "nearest atoms, from there": ["Al 0 0 0", "Ni 1.125 1.405 -1.614", "Al -0.49 2.503 -0.391", "Al -0.37 -2.477 -0.654", "Al 0.886 -0.737 -2.325", "Al -1.418 1.316 1.799", "Al -2.621 -0.104 -0.358", "Al 2.155 1.44 0.628", "Al -1.377 -1.541 1.727", "Al 2.065 -1.614 0.656", "Al 0.871 -0.086 2.778", "Al -1.141 1.267 -2.848", "Al -1.471 -1.587 -3.121", "Ni 3.233 -0.102 2.105", "Ni -3.342 -0.105 2.089", "Ni 1.677 3.614 -0.284", "Ni 1.666 -3.767 -0.301", "Al 0.786 3.563 2.001", "Ni 3.26 -0.099 -2.672", "Al 4.208 -0.142 -0.446", "Ni -3.294 -0.076 -2.663", "Al 3.026 -2.373 -1.791", "Al 3.245 2.214 -1.713", "Al 0.76 -3.748 1.969", "Ni -1.663 3.622 -2.13", "Al -3.564 2.16 -1.747", "Al 0.755 3.552 -2.772"]}, "Ni between the sites": {"place in the crystal, Å": [0.302, 0.258, -0.686], "nearest atoms, from there": ["Ni 0 0 0", "Al -0.257 2.168 0.395", "Al 2.131 -0.732 -0.045", "Al -1.625 -0.86 -1.315", "Al -0.364 -2.113 1.072", "Al 0.768 0.138 2.315", "Al 0.821 0.145 -2.305", "Al -2.29 0.205 1.16", "Ni 0.55 -2.116 -1.442", "Ni -1.171 1.549 -1.894", "Ni 2.144 1.565 0.927", "Ni -1.159 1.625 2.821", "Ni -2.767 -2.13 0.403", "Al 3.073 1.605 -1.316", "Al 0.794 2.988 -2.33", "Al -1.439 -3.558 -1.051", "Ni 0.552 -2.091 3.355", "Al 1.89 -3.519 0.039", "Al -1.42 -0.648 3.7", "Al 0.92 2.989 2.554", "Al -3.564 1.567 -1.324", "Al 2.921 -2.153 -2.161", "Al -2.566 3.051 1.393", "Al -0.351 -2.101 -3.703", "Al 1.919 3.833 0.045", "Al -2.492 0.206 -3.515", "Al -1.536 3.882 -1.122"]}, "a vacancy on the Al site 4c": {"place in the crystal, Å": [0.061, 1.827, 4.369], "nearest atoms, from there": ["Ni -0.946 0 -2.369", "Ni 2.464 0 0.72", "Al 0.952 1.366 2.034", "Al 0.952 -1.366 2.034", "Al -2.162 1.368 1.042", "Al -2.162 -1.368 1.042", "Ni -0.977 0 2.649", "Al -1.17 2.198 -1.369", "Al -1.17 -2.198 -1.369", "Al 2.123 -2.222 -0.225", "Al 2.123 2.222 -0.225", "Al 1.065 1.384 -2.603", "Al 1.065 -1.384 -2.603", "Al -3.243 0 -1.565", "Al 3.301 0 -1.554", "Al -0.102 3.643 0.787", "Al -0.102 -3.643 0.787", "Ni 0.798 -3.641 -1.721", "Ni 0.798 3.641 -1.721", "Ni -4.201 0 0.677", "Al -1.173 2.246 3.445", "Al -1.173 -2.246 3.445", "Ni -2.47 3.619 0.132", "Ni -2.47 -3.619 0.132", "Al 3.264 0 3.156", "Al -2.249 1.418 -3.763", "Al -2.249 -1.418 -3.763"]}, "a vacancy on the Al site 8d": {"place in the crystal, Å": [1.123, 3.242, 1.742], "nearest atoms, from there": ["Ni 1.337 -1.459 -1.488", "Ni -0.259 2.338 0.925", "Ni -2.044 -1.452 0.369", "Al -2.07 0.805 1.231", "Al 0.98 0.804 -2.223", "Al 0.973 0.788 2.263", "Al -1.027 -1.28 -2.04", "Al -0.018 -2.768 0.008", "Al 2.192 -1.391 0.975", "Al -1.239 2.199 -1.259", "Al 2.071 2.195 0.233", "Al -1.056 -1.433 2.587", "Al 3.288 -0.021 -1.115", "Al -3.306 0.009 -1.078", "Ni 1.303 -1.41 3.243", "Al -2.256 0.827 -3.467", "Ni 3.018 2.23 -2.006", "Al -1.174 2.26 3.412", "Ni -0.267 2.227 -3.819", "Al 1.03 3.639 -2.354", "Al -3.299 -2.822 -1.12", "Al -2.254 -3.667 1.265", "Al 1.042 -3.661 2.376", "Al 1.048 -3.67 -2.369", "Al -2.256 3.671 1.284", "Al 3.305 -2.841 -1.104", "Al 1.062 3.664 2.396"]}, "a vacancy on the Ni site": {"place in the crystal, Å": [5.726, 1.827, 2.117], "nearest atoms, from there": ["Al 0.9 0 2.148", "Al -1.203 1.411 -1.454", "Al -1.203 -1.411 -1.454", "Al -2.303 0 0.666", "Al 1.915 1.404 -0.384", "Al 1.915 -1.404 -0.384", "Al -0.287 -2.206 0.929", "Al -0.287 2.206 0.929", "Al 0.925 0 -2.633", "Ni -3.21 0 -1.798", "Ni 3.24 0 -1.826", "Al -1.27 1.399 3.26", "Al -1.27 -1.399 3.26", "Ni 1.697 -3.64 0.53", "Ni 1.697 3.64 0.53", "Al 0.78 -3.644 -1.723", "Al 0.78 3.644 -1.723", "Al 4.183 0 0.664", "Al 3.006 -2.235 2.006", "Al 3.006 2.235 2.006", "Ni -3.276 0 2.912", "Ni 3.281 0 2.915", "Al -2.482 -3.64 -0.143", "Al -2.482 3.64 -0.143", "Al -0.284 2.235 -3.885", "Al -0.284 -2.235 -3.885"]}, "Al on the Ni site": {"place in the crystal, Å": [5.726, 1.827, 2.117], "nearest atoms, from there": ["Al 0.062 0 0.052", "Al -1.367 1.47 -1.512", "Al -1.367 -1.47 -1.512", "Al -0.246 -2.357 0.926", "Al -0.246 2.357 0.926", "Al -2.542 0 0.624", "Al 0.94 0 2.446", "Al 2.167 1.527 -0.415", "Al 2.167 -1.527 -0.415", "Al 0.923 0 -2.587", "Ni -3.29 0 -1.839", "Ni 3.279 0 -1.886", "Al -1.306 1.416 3.271", "Al -1.306 -1.416 3.271", "Ni 1.72 -3.677 0.54", "Ni 1.72 3.677 0.54", "Al 0.798 -3.649 -1.726", "Al 0.798 3.649 -1.726", "Al 3.015 -2.246 2.037", "Al 3.015 2.246 2.037", "Al 4.225 0 0.716", "Ni -3.279 0 2.913", "Ni 3.296 0 2.955", "Al -2.5 -3.688 -0.138", "Al -2.5 3.688 -0.138", "Al -0.28 2.244 -3.882", "Al -0.28 -2.244 -3.882"]}, "Ni on the Al site 4c": {"place in the crystal, Å": [0.061, 1.827, 4.369], "nearest atoms, from there": ["Ni -0.233 0 0.107", "Ni 2.404 0 0.673", "Ni -0.907 0 -2.341", "Al 0.936 1.374 2.025", "Al 0.936 -1.374 2.025", "Al -1.097 2.149 -1.275", "Al -1.097 -2.149 -1.275", "Al -2.149 1.357 1.023", "Al -2.149 -1.357 1.023", "Ni -0.964 0 2.642", "Al 2.095 -2.222 -0.244", "Al 2.095 2.222 -0.244", "Al 1.084 1.394 -2.609", "Al 1.084 -1.394 -2.609", "Al -3.25 0 -1.562", "Al 3.312 0 -1.571", "Al -0.118 3.688 0.801", "Al -0.118 -3.688 0.801", "Ni 0.806 -3.653 -1.726", "Ni 0.806 3.653 -1.726", "Ni -4.214 0 0.686", "Al -1.187 2.249 3.45", "Al -1.187 -2.249 3.45", "Ni -2.475 3.63 0.131", "Ni -2.475 -3.63 0.131", "Al 3.239 0 3.142"]}, "Ni on the Al site 8d": {"place in the crystal, Å": [1.123, 3.242, 1.742], "nearest atoms, from there": ["Ni 0.094 0.081 -0.02", "Ni -2.02 -1.433 0.361", "Ni 1.359 -1.474 -1.514", "Ni -0.296 2.353 0.972", "Al -2.1 0.8 1.25", "Al -1.023 -1.248 -2.03", "Al 1.019 0.805 -2.251", "Al 0.926 0.775 2.304", "Al 2.134 -1.296 0.969", "Al -1.177 2.074 -1.248", "Al -0.009 -2.742 0.005", "Al 1.984 2.059 0.181", "Al -1.037 -1.419 2.584", "Al -3.329 0.008 -1.081", "Al 3.328 -0.033 -1.157", "Ni 1.312 -1.425 3.294", "Al -2.272 0.841 -3.489", "Ni 3.03 2.234 -2.014", "Al -1.183 2.274 3.441", "Ni -0.262 2.226 -3.83", "Al 1.022 3.635 -2.355", "Al -3.292 -2.808 -1.122", "Al -2.245 -3.65 1.272", "Al 1.054 -3.642 2.368", "Al 1.049 -3.677 -2.362", "Al 1.067 3.663 2.382", "Al 3.304 -2.851 -1.087"]}}, "run_times": ["r²SCAN relaxation of the perfect crystal (16 atoms): 66 s on 8 vCPUs (AMD EPYC).", "r²SCAN relaxations from several starts, without symmetry, in the DFT code, 10 runs (63 to 65 atoms): 295 to 1,015 s each on 16 vCPUs (AMD EPYC, Intel Xeon).", "r²SCAN relaxation, 10 runs (191 to 193 atoms): 291 to 566 s each on 16 vCPUs (AMD EPYC, Intel Xeon).", "r²SCAN search for lower electronic states in the DFT code, 8 runs (63 to 65 atoms): 323 to 624 s each on 16 vCPUs (AMD EPYC).", "PBEsol stresses of the perfect crystal, for its volume, in the DFT code (16 atoms): 97 s on 8 vCPUs (AMD EPYC).", "PBEsol search for lower electronic states in the DFT code, 8 runs (63 to 65 atoms): 145 to 239 s each on 16 vCPUs (AMD EPYC, Intel Xeon).", "RPBE stresses of the perfect crystal, for its volume, in the DFT code (16 atoms): 182 s on 8 vCPUs (Intel Xeon).", "RPBE search for lower electronic states in the DFT code, 8 runs (63 to 65 atoms): 148 to 260 s each on 16 vCPUs (AMD EPYC, Intel Xeon).", "r²SCAN residual resistivity in the DFT code, 22 runs (63 to 193 atoms): 183 to 1,133 s each on 16 vCPUs (AMD EPYC, Intel Xeon).", "PBEsol residual resistivity in the DFT code, 8 runs (191 to 193 atoms): 269 to 2,291 s each on 16 vCPUs (AMD EPYC, Intel Xeon).", "RPBE residual resistivity in the DFT code, 8 runs (191 to 193 atoms): 364 to 981 s each on 16 vCPUs (AMD EPYC, Intel Xeon).", "LAK stresses of the perfect crystal, for its volume, in the DFT code (16 atoms): 187 s on 8 vCPUs (Intel Xeon).", "LAK residual resistivity in the DFT code, 8 runs (191 to 193 atoms): 379 to 1,888 s each on 16 vCPUs (AMD EPYC, Intel Xeon).", "r²SCAN single point on the perfect supercell in the DFT code, 2 runs (64 to 192 atoms): 23 to 34 s each on 16 vCPUs (AMD EPYC).", "PBEsol single point on the perfect supercell in the DFT code (192 atoms): 43 s on 16 vCPUs (AMD EPYC).", "RPBE single point on the perfect supercell in the DFT code (192 atoms): 37 s on 16 vCPUs (AMD EPYC).", "r²SCAN stresses of the perfect crystal, for its volume, in the DFT code (16 atoms): 197 s on 8 vCPUs (Intel Xeon)."]}